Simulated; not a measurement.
{"formula": "PtAs2", "space_group": "Pa-3", "property": "point defect", "of": {"defect": "C on As's site"}, "method": {"name": "r²SCAN supercell at one k-point, searched from several starting structures in PBEsol, corrected for its size, and set against HSE06's band edges", "program": "VASP 6.6.1, with our DFT code for the band edges and the permittivity, and pydefect 0.10.1 for the correction", "known_error": "Twenty-four acceptors' levels were 0.26 eV from measured ones on average, and mostly too deep; formation energies were 0.5 eV off for Schottky and Frenkel pairs, nearly all in halides, and a like calculation of neutral oxygen vacancies was 0.8 eV off."}, "notes": ["Charges from +1 to −1 were calculated, in a supercell of 48 atoms whose images lie 10.4 Å apart. There, at one mean-value k-point, away from Γ, VASP relaxed eight defect structures with PBEsol, and then, with r²SCAN, the best at each charge that the defect held. A relaxation stops, often at its first step in the second functional, once it is predicted to gain under 4 meV more in the first or 8 meV in the second, and that gain is counted. One that runs out of steps may have up to 50 meV left. The size correction (after Kumagai and Oba) uses a static permittivity of 27.", "This method can miss carriers that trap themselves on low-spin Co in its oxides, so it may miss one on Pt here, and a shallow level may in truth be deep.", "Only the nearest neighbours are listed, so longer bonds may be left out."], "caution": "The crystal's structure or ground state is in some doubt; see the notes after the results.", "values": {"host_band_gap_eV": 0.61, "stable_charges": [0, -1], "transition_levels": [{"charges": "0/-1", "above_valence_band_eV": 0.0, "below_conduction_band_eV": 0.6, "kind": "shallow acceptor"}], "formation_energy_with_fermi_level_at_valence_band_top_eV": {"0": 3.7, "-1": 3.71}, "formation_energy_with_fermi_level_in_mid_gap_eV": 3.4, "growth_for_these_energies": {"favours_the_defect": "most", "chemical_potentials_from_elements_at_0_K_eV": {"C": 0.0, "As": -0.89}, "in_equilibrium_with": ["elemental C", "elemental Pt"]}}, "structure": {"cell": {"a": 6.009}, "sites": [["Pt", "4a", 0, 0, 0], ["As", "8c", 0.384, 0.384, 0.384]], "relaxed_in": "r²SCAN", "starting_structure": "a measured one from the Crystallography Open Database"}, "ground_state": {"method": "r²SCAN", "program": "our DFT code", "energy_above_hull_meV_per_atom": 0, "magnetic_order": "none"}, "notes_on_the_results": {"notes": ["Aligned by the mean electrostatic potential, HSE06's valence-band top lies 0.13 eV below r²SCAN's, and its conduction-band bottom 0.13 eV above r²SCAN's, whose gap is 0.35 eV with the supercell's settings. These values leave out spin–orbit coupling, which widens the ground state's gap by 0.02 eV. Unless it is said below, a deep level stays put while those edges move, so its depth changes by that edge's shift.", "The level (0/−1) is shallow: no deeper state of its hole was found by a search that began in PBEsol, and a hydrogen-like model with a calculated band mass of 0.22 free-electron masses binds it by under 0.01 eV.", "At a charge of −1, it has 1 As at 2.05 Å and 3 Pt at 2.37 Å, where As had 1 As at 2.42 Å and 3 Pt at 2.51 Å.", "The remaining notes are on the crystal's structure and ground state.", "In r²SCAN, a gap as narrow as this crystal's is often half the real one, or less."]}, "run_times": {"this_property": ["Our DFT code, r²SCAN single point (12 atoms, 54 k-points): 7 s on 4 vCPUs (AMD EPYC).", "Our DFT code, HSE06 single point with band energies (12 atoms, 5×5×5 k-mesh, bands at 3 k-points): 2.0 min on 16 vCPUs (AMD EPYC).", "Our DFT code, r²SCAN single point with band energies (12 atoms, 5×5×5 k-mesh, bands at 4 k-points): 7 s on 4 vCPUs (AMD EPYC).", "Our DFT code, r²SCAN DFPT Γ-point phonons, permittivity and Born charges with their ground state (12 atoms, 5×5×5 k-mesh, further k-points of its own for the field's response): 61 s on 16 vCPUs (Intel Xeon).", "pydefect, finite-size charge corrections, 7 runs: 2 s each on 4 vCPUs (AMD EPYC), summing to 14 s.", "Its runs, timed or not, include those on the perfect crystal, and any on an element, but not those behind its hull of competing phases."]}}